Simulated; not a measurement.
{"reaction": "[CuF₄(H₂O)₂]⁻ + e⁻ ⇌ [CuF₄(H₂O)]²⁻ + H₂O", "what": "Reduction of Cu(III) with 4 × fluoride, at a net charge of −1, to Cu(II), with no proton", "ligand": {"name": "fluoride", "as_a_neutral_molecule": "HF", "SMILES_without_its_movable_protons,_and_with_its_donors_numbered": "[F-:1]"}, "about": "An equilibrium in water at 25 °C and infinite dilution, of the sort that decides what wet etches, cleans and polishes dissolve and keep in solution. A complex here has one central atom, and is given in its lowest form found, with whatever number of bound waters that has. Ions and ligands are crossed to fill series, so many of these species would really precipitate, polymerise or react further, or form too slowly to be seen, and none of that is considered.", "series": ["Reduction of M(III) with 4 × fluoride, at a net charge of −1, to M(II), with no proton", "Reduction of Cu(III) with 4 × L, at a net charge of −1, to Cu(II), with no proton", "Reduction of Cu(III) with n × fluoride, at a net charge of +3 − n, to Cu(II), with no proton", "Reduction of Cu(III) with 4 × fluoride, at a net charge of q, to Cu(II), with no proton"], "method": {"solvent": "There are two models of the water, both inside a continuum. The fuller one gives each solute 12 explicit outer waters, beyond any that are bound to its centre. The other has no outer waters. The continuum has no hydrogen bonds, and hydrates small or highly charged ions too weakly, so without outer waters a reaction that neutralises charge is often too favourable by many powers of ten.", "structures": "The learned potential OrbMol-v2, with a cheap continuum and corrections from DFT, searched the number of bound waters, the donors, the protons' places, the shape and the conformation. The lowest forms were then relaxed in B3LYP-D4 by PySCF, in C-PCM water with SMD's radii, with def2-SVP on H to F, def2-TZVP on heavier atoms (less the main groups' f functions), and diffuse functions on N, chalcogens and halogens. They were ranked by their free energy in ωB97M-V, the main method, less 8 kJ/mol for each bound water, which is our estimate of its gain from outer waters. The lowest was given outer waters, as were any close second and any likely form with one or two more bound waters, which may last only among outer ones. The lowest of those was then taken, by that method and the potential's vibrations, or by DFT's own where those were in doubt. It's used in every method. The model with no outer waters uses the form from which that cluster was begun, which needn't be its own lowest. Except under its clusters, a species is described below as it is with no outer waters.", "outer_waters": "The learned potential searched about 250 arrangements of the outer waters on that form, and B3LYP-D4 relaxed the whole of the likeliest cluster in which the solute keeps its protons and ligands. Its vibrations are from one-sided differences of DFT's forces, less the potential's estimate of their anharmonic error. A solute X has the chemical potential of X(H₂O)₁₂, less that of (H₂O)₁₂ at a twelfth of the liquid's concentration. One minimum so stands for the liquid's many arrangements. Bound waters may come off as it relaxes, which leaves more than 12 outer ones, and those further ones are subtracted at water's own chemical potential. The solute's conformation isn't searched again among the waters, so it may keep an inner hydrogen bond that they would really open. A free ligand, or an ion with only water's ligands, usually has the mean of two or three independent searches. Any CCSD(T) value with outer waters is ωB97M-V's, plus what CCSD(T) changes in the reaction without them, in which each proton is for this counted as H₃O⁺ less H₂O. There is none if a species has another form among the waters.", "free_energies": "All methods share the terms for nuclear motion: a rigid rotor with B3LYP-D4's unscaled harmonic vibrations, from differences of its forces, with Grimme's free-rotor entropy for modes under about 100 cm⁻¹. Small imaginary wavenumbers, which waters' nearly free turns often give, count as real. The terms include the spin's multiplicity and the symmetry number, which for a complex and its clusters is that of its donors on the nearest ideal polyhedron, halved if it's chiral and its ligand isn't. A linear complex has the whole molecule's, if that is larger. Other forms, conformers and orbital degeneracy aren't counted. Solutes are at 1 mol/L, and water is the pure liquid.", "stand_ins": "So it searched again, with a closed-shell element standing in for the centre, for the forms and outer waters of [CuF₄(H₂O)₂]⁻, and for the forms and outer waters of [CuF₄]²⁻. DFT relaxed both results with the real element, and the second was taken if it was clearly lower or a new form.", "energies": "Final energies are single points by PySCF, in the def2-TZVPD basis with density fitting, in SMD's continuum of water at 25 °C, with SMD18's radii for Br and I and at least 2 Å for each metal. Elements past Kr have def2's scalar-relativistic core potentials, and there is no other relativity, no spin–orbit coupling and no counterpoise correction. The second continuum is C-PCM, with 1.2 times the van der Waals radii (1.32 Å for H, and at least 2.4 Å for metals) and no surface tensions. The values in a vacuum are on the same structures. There most ions with two or more negative charges don't bind their last electrons, which only the basis holds in. Open shells are unrestricted. Several fillings of the centre's open shell were tried where its levels lie close.", "water": "With outer waters, a water molecule's chemical potential is the step from (H₂O)₁₂ to (H₂O)₁₃, by the means of about 16 searches of each. Without them, it's that of one molecule in the continuum, at 55.34 mol/L.", "protons": "With outer waters, the proton's chemical potential is calculated, as the step from (H₂O)₁₂ to H⁺(H₂O)₁₂. Without them it isn't calculated: its hydration free energy is −1112.5 kJ/mol, which Tissandier and colleagues derived from measurements (as given by Kelly, Cramer and Truhlar, J. Phys. Chem. B 111, 408).", "electrons": "The electron is at the standard hydrogen electrode, with H₂ gas at 1 bar calculated in the same method.", "properties": "Charges, spins and Wiberg's bond orders are of ωB97M-V's orbitals in SMD, in intrinsic atomic orbitals that are built on the free atoms' Hartree–Fock orbitals. The frontier levels are that calculation's too, where the lowest empty one is often a diffuse state, and the dipole is about the centre of mass.", "tests": "Of 464 species that were searched again with twice the starts, 13 came out over 14 kJ/mol lower with outer waters, which is 2.5 powers of ten in a constant, and 13 as much higher. The largest fall was 25 kJ/mol. Of 925 searches of outer waters on ions that had several, 1 ended over 25 kJ/mol above their middle one, or the lower of two. Such a stray is left out, but wouldn't be noticed in a complex with a ligand, which nearly always has only one. In 189 reactions with no outer waters, ωB97M-V/def2-QZVPPD was 2.9 kJ/mol from the main method on average (4.2% of their free energies' mean size). In 189 reactions with no outer waters, ωB97M-V by Psi4 was 0.9 kJ/mol from the main method on average (1.3% of their free energies' mean size).", "runs": "The runs below include those on rival forms, whose warnings needn't apply to the forms that are used."}, "results": [{"model": "with 12 outer waters", "equation": "[CuF₄(H₂O)₂]⁻ + e⁻ ⇌ [CuF₄(H₂O)]²⁻ + H₂O", "known_error": "Against 76 potentials that were measured, or follow from measured constants, ωB97M-V's values with 12 outer waters were 0.20 V off on average (34% of their mean size), with a mean error of +0.12. The other methods' average misses were: PBE0-D3(BJ) 0.19, r²SCAN-D4 0.31, CCSD(T) 0.08 (on 12). Between like-charged cases that differ only in the ion or the ligand, the 104 changes were off by 35% of their measured mean size, and 96% of the 83 of 0.2 V or more had the right sign. Within one oxidation state, the 46 changes were off by 14% of their measured mean size, and 100% of the 35 of 0.2 V or more had the right sign. The check of ωB97M-V, whose marks were 0.3 V, 50% and 85%, was passed. For the 4 with this case's charges, the mean error was +0.44. Too few have this ion or this ligand to give an error for those.", "scatter": "Independent searches of one solute's outer waters scatter by about 6 kJ/mol, which here is a standard deviation of about 0.08 in the value.", "standard potential against the hydrogen electrode, in V": {"ωB97M-V": 2.52, "PBE0-D3(BJ)": 2.45, "r²SCAN-D4": 1.61}, "agreement": "The 3 methods agree in sign, and span 0.91, or 36% of ωB97M-V's value. They share the structures and the model of the water, whose errors aren't in that spread."}, {"model": "with no outer waters", "equation": "[CuF₄(H₂O)₂]⁻ + e⁻ ⇌ [CuF₄]²⁻ + 2 H₂O", "known_error": "Against 76 potentials that were measured, or follow from measured constants, ωB97M-V's values with no outer waters were 0.47 V off on average (83% of their mean size), with a mean error of +0.43. The other methods' average misses were: PBE0-D3(BJ) 0.36, r²SCAN-D4 0.27, LC-ωPBE-D3(BJ) 0.44, CCSD(T) 0.29 (on 12). Between like-charged cases that differ only in the ion or the ligand, the 104 changes were off by 29% of their measured mean size, and 99% of the 83 of 0.2 V or more had the right sign. Within one oxidation state, the 46 changes were off by 18% of their measured mean size, and 100% of the 35 of 0.2 V or more had the right sign. The check of ωB97M-V, whose marks were 0.3 V, 50% and 85%, was missed. For the 4 with this case's charges, the mean error was +0.18. Too few have this ion or this ligand to give an error for those.", "standard potential against the hydrogen electrode, in V": {"ωB97M-V": 2.33, "PBE0-D3(BJ)": 2.06, "r²SCAN-D4": 1.25, "LC-ωPBE-D3(BJ)": 2.31}, "agreement": "The 4 methods agree in sign, and span 1.08, or 46% of ωB97M-V's value. They share the structures and the model of the water, whose errors aren't in that spread.", "in_another_continuum": {"ωB97M-V in C-PCM": 2.31}}], "free_energy's_parts_kJ_per_mol, with H₂ as the reductant": {"ωB97M-V energy in a vacuum": 1548.3, "ωB97M-V SMD solvation": -581.8, "the protons' cited hydration": -1112.5, "B3LYP-D4 nuclear motion, with spin and symmetry": -78.3, "total with no outer waters": -224.4, "ωB97M-V change to the model with outer waters": -18.8, "total with 12 outer waters": -243.2}, "species": [{"species": "[CuF₄(H₂O)₂]⁻", "spin": "triplet", "spins_tried": ["singlet", "triplet"], "ωB97M-V_⟨S²⟩": 2.007, "coordination_number": 6, "shape": "octahedral", "opposite_each_other": ["F and F", "F and H₂O", "F and H₂O"], "bonds_to_the_centre": [{"donor": "F", "B3LYP-D4_lengths_Å": [1.889, 1.89, 1.906, 1.907], "ωB97M-V_bond_orders": [0.34, 0.34, 0.27, 0.27]}, {"donor": "H₂O", "B3LYP-D4_lengths_Å": [2.092, 2.094], "ωB97M-V_bond_orders": [0.15, 0.15]}], "ωB97M-V_charges_e": {"Cu": 1.85, "F, on average": -0.76, "H₂O, on average": 0.1}, "ωB97M-V_spin_on_the_centre": 1.17, "most_positive_proton": {"on": "O", "ωB97M-V_charge_e": 0.434, "B3LYP-D4_bond_length_Å": 0.973}, "ωB97M-V_levels_eV": {"highest filled": -11.421, "lowest empty": -2.32}, "ωB97M-V_dipole_D": 14.44, "ωB97M-V_SMD_solvation_energy_kJ_per_mol": -395.2, "B3LYP-D4_zero_point_energy_kJ_per_mol": 148.9, "symmetry_number": 2, "searched": {"relaxations by the learned potential": 704, "constitutions ranked by DFT": 16, "forms that DFT began to relax": 26}, "other_forms": [{"form": "[CuF₄(H₂O)]⁻", "spin": "singlet", "shape": "square pyramidal", "donors": {"F": 4, "H₂O": 1}, "free_energy_above_it_with_no_outer_waters_kJ_per_mol": {"ωB97M-V": -1.7, "PBE0-D3(BJ)": -4.8, "r²SCAN-D4": 0.9, "LC-ωPBE-D3(BJ)": -17.0}}, {"form": "[CuF₄]⁻", "spin": "singlet", "shape": "square planar", "donors": {"F": 4}, "free_energy_above_it_with_no_outer_waters_kJ_per_mol": {"ωB97M-V": -3.0, "PBE0-D3(BJ)": -10.0, "r²SCAN-D4": 0.9, "LC-ωPBE-D3(BJ)": -23.4}}], "B3LYP-D4_harmonic_wavenumbers_cm⁻¹": "83 118 139 152 154 177 199 211 229 231 233 277 302 410 454 465 471 541 582 643 653 1564 1566 3718 3721 3798 3798", "B3LYP-D4_atoms_Å": "Cu 0.000 0.000 0.000; F -0.066 -1.068 1.578; F 0.308 1.227 -1.427; F -1.877 0.205 -0.060; F -0.038 -1.492 -1.159; O 2.088 -0.143 0.073; O 0.105 1.624 1.315; H 2.431 0.116 0.946; H 2.402 0.545 -0.540; H 0.922 2.134 1.182; H 0.190 1.228 2.201", "forms_compared_with_outer_waters": {"about": "Each is from its own search, and as DFT left it. Their free energies are by ωB97M-V and the learned potential's vibrations, and are unsure by about 10 kJ/mol. ", "forms": [{"form": "[CuF₄(H₂O)₂]⁻", "spin": "triplet", "shape": "octahedral", "donors": {"F": 4, "H₂O": 2}, "free_energy_kJ_per_mol": 0}, {"form": "[CuF₄(H₂O)]⁻", "spin": "singlet", "shape": "square pyramidal", "donors": {"F": 4, "H₂O": 1}, "free_energy_kJ_per_mol": 76}]}, "its_clusters_with_outer_waters": [{"hydrogen_bonds_given_to_the_outer_waters": 4, "hydrogen_bonds_taken_from_them": 7, "ωB97M-V_charge_on_them_e": -0.09, "B3LYP-D4_bonds_to_the_centre_Å": {"F": [1.912, 1.924, 1.931, 1.932], "H₂O": [2.015, 2.027]}, "ωB97M-V_chemical_potential_less_that_with_no_outer_waters_kJ_per_mol": -50.7}], "the_first_cluster's_B3LYP-D4_atoms_Å": "Cu 0.000 0.000 0.000; F 0.391 -1.192 1.468; F -0.342 1.246 -1.436; F -1.875 -0.141 0.407; F -0.118 -1.468 -1.219; O 1.983 0.095 -0.344; O 0.114 1.618 1.215; H 2.449 0.391 0.496; H 2.150 0.822 -1.003; H 0.833 2.242 0.931; H 0.402 1.299 2.117; O 2.259 3.193 0.646; H 2.866 2.570 1.099; H 2.355 4.044 1.100; O -2.536 3.759 1.688; H -2.290 3.627 0.740; H -1.746 4.143 2.098; O 3.266 0.891 1.867; H 2.609 0.803 2.584; H 3.870 0.109 1.957; O 1.978 -3.052 -1.584; H 1.216 -2.427 -1.486; H 2.623 -2.574 -2.127; O -1.995 3.261 -0.955; H -1.320 2.559 -1.129; H -1.795 3.983 -1.569; O -2.856 1.145 2.581; H -2.757 2.085 2.299; H -2.463 0.634 1.839; O 2.096 2.257 -1.978; H 1.131 2.080 -1.985; H 2.222 2.813 -1.180; O -1.399 0.783 4.844; H -1.956 0.939 4.033; H -1.458 1.606 5.353; O -3.833 1.072 -1.034; H -3.415 1.950 -1.127; H -3.147 0.563 -0.551; O 4.686 -1.413 1.853; H 4.998 -1.759 2.703; H 3.915 -1.990 1.602; O 0.933 0.448 3.480; H 0.153 0.572 4.078; H 0.732 -0.355 2.950; O 2.496 -2.857 1.152; H 1.737 -2.253 1.322; H 2.445 -3.000 0.179"}, {"species": "[CuF₄]²⁻", "spin": "doublet", "spins_tried": ["doublet"], "ωB97M-V_⟨S²⟩": 0.752, "coordination_number": 4, "shape": "square planar", "bonds_to_the_centre": [{"donor": "F", "B3LYP-D4_lengths_Å": [1.918, 1.918, 1.919, 1.92], "ωB97M-V_bond_orders": [0.21, 0.21, 0.21, 0.21]}], "ωB97M-V_charges_e": {"Cu": 1.48, "F, on average": -0.87}, "ωB97M-V_spin_on_the_centre": 0.77, "ωB97M-V_levels_eV": {"highest filled": -9.778, "lowest empty": 0.827}, "ωB97M-V_dipole_D": 0.02, "ωB97M-V_SMD_solvation_energy_kJ_per_mol": -915.5, "B3LYP-D4_zero_point_energy_kJ_per_mol": 15.7, "B3LYP-D4_symmetric_stretch_of_the_bonds_to_the_centre_cm⁻¹": 436, "symmetry_number": 8, "searched": {"relaxations by the learned potential": 704, "constitutions ranked by DFT": 16, "forms that DFT began to relax": 23}, "B3LYP-D4_harmonic_wavenumbers_cm⁻¹": "57 193 231 236 251 317 436 450 452", "B3LYP-D4_atoms_Å": "Cu 0.000 0.000 0.000; F -0.429 1.720 -0.736; F 1.178 0.829 1.267; F -1.180 -0.827 -1.265; F 0.425 -1.720 0.738", "its_clusters_with_outer_waters": [{"its_form_in_this_cluster": {"form": "[CuF₄(H₂O)]²⁻", "spin": "doublet", "shape": "square pyramidal", "donors": {"F": 4, "H₂O": 1}}, "hydrogen_bonds_given_to_the_outer_waters": 2, "hydrogen_bonds_taken_from_them": 10, "ωB97M-V_charge_on_them_e": -0.55, "B3LYP-D4_bonds_to_the_centre_Å": {"F": [1.936, 1.938, 1.954, 1.957], "H₂O": [2.344]}, "ωB97M-V_chemical_potential_less_that_with_no_outer_waters_kJ_per_mol": -94.7}], "the_first_cluster's_B3LYP-D4_atoms_Å": "Cu 0.000 0.000 0.000; F 1.823 0.512 -0.404; F 0.080 1.038 1.654; F -1.905 -0.327 0.305; F -0.173 -0.714 -1.793; O 0.582 -2.031 1.016; O -2.790 3.455 -0.301; H 0.436 -2.664 0.280; H 1.554 -1.935 1.113; H -2.464 3.231 0.605; H -3.189 2.620 -0.630; O 3.197 -0.988 1.337; H 2.819 -0.387 0.653; H 2.852 -0.613 2.178; O -3.576 0.964 -1.296; H -3.003 0.427 -0.696; H -4.461 0.575 -1.239; O 1.626 3.306 1.542; H 1.126 2.465 1.627; H 1.742 3.388 0.565; O -1.581 0.975 -3.271; H -1.019 0.324 -2.785; H -2.414 0.972 -2.754; O -0.730 3.394 -2.168; H -0.980 2.554 -2.623; H -1.410 3.484 -1.458; O -0.330 -3.339 -1.317; H -1.223 -3.343 -0.906; H -0.245 -2.410 -1.636; O -3.427 0.453 2.426; H -2.867 0.123 1.690; H -3.089 1.357 2.566; O -1.839 2.823 2.216; H -1.132 2.164 2.022; H -1.351 3.642 2.465; O -0.193 5.028 2.595; H 0.084 5.227 3.502; H 0.539 4.472 2.216; O 1.825 3.054 -1.207; H 0.907 3.194 -1.548; H 1.861 2.092 -0.993; O 1.777 0.103 3.499; H 1.115 0.463 2.862; H 2.171 0.883 3.916; O -2.740 -2.859 0.033; H -3.535 -2.832 -0.520; H -2.469 -1.916 0.137"}], "run_times": ["a search by a learned potential (OrbMol-v2, with a cheap continuum), with single points and forces by B3LYP-D4 in C-PCM water in PySCF, 3 runs (11 atoms): 87 to 177 s each on 8 vCPUs (AMD EPYC).", "relaxation of the likeliest forms by B3LYP-D4 in C-PCM water, in PySCF, 3 runs (3 to 8 atoms): 17 to 298 s each on 4 vCPUs (AMD EPYC).", "a search by a learned potential (OrbMol-v2, with a cheap continuum and a closed-shell stand-in for the centre), with single points and forces by B3LYP-D4 in C-PCM water in PySCF, 4 runs (8 to 11 atoms): 70 to 121 s each on 8 vCPUs (AMD EPYC, Intel Xeon).", "relaxation of the likeliest forms by B3LYP-D4 in C-PCM water, in PySCF, 7 runs (8 to 11 atoms): 76 to 651 s each on 8 vCPUs (AMD EPYC, Intel Xeon).", "a search by a learned potential (OrbMol-v2, with a cheap continuum), with single points by B3LYP-D4 in C-PCM water in PySCF, 2 runs (3 to 11 atoms): 18 to 140 s each on 8 vCPUs (AMD EPYC).", "vibrations by B3LYP-D4 in C-PCM water, in PySCF, 5 runs (2 to 8 atoms): 5 to 125 s each on 4 vCPUs (AMD EPYC, Intel Xeon).", "def2-TZVPD single points in PySCF, in four functionals in SMD water, and in ωB97M-V also in C-PCM and a vacuum, 14 runs (2 to 11 atoms): 5 to 396 s each on 4 vCPUs (AMD EPYC, Intel Xeon).", "vibrations by B3LYP-D4 in C-PCM water, in PySCF, 2 runs (11 atoms): 104 to 196 s each on 16 vCPUs (AMD EPYC).", "a search of outer waters by a learned potential (OrbMol-v2, with a cheap continuum), 4 runs (41 to 47 atoms): 357 to 1,022 s each on 32 vCPUs (AMD EPYC, Intel Xeon).", "relaxation with outer waters by B3LYP-D4 in C-PCM water, in PySCF, 8 runs (41 to 47 atoms): 648 to 1,500 s each on 16 vCPUs (AMD EPYC, Intel Xeon).", "a search of outer waters by a learned potential (OrbMol-v2, with a cheap continuum), with a closed-shell stand-in for the centre, 4 runs (41 to 47 atoms): 472 to 1,077 s each on 32 vCPUs (AMD EPYC, Intel Xeon).", "def2-TZVPD single points in PySCF, in three functionals in SMD water, 4 runs (41 to 47 atoms): 678 to 1,427 s each on 16 vCPUs (AMD EPYC, Intel Xeon).", "vibrations with outer waters by B3LYP-D4 in C-PCM water, in PySCF, 4 runs (47 atoms): 1,675 to 2,248 s each on 32 vCPUs (AMD EPYC, Intel Xeon).", "a search for forms with more bound waters by a learned potential (OrbMol-v2, with a cheap continuum), with single points by B3LYP-D4 in C-PCM water in PySCF (11 atoms): 42 s on 8 vCPUs (AMD EPYC).", "relaxation by B3LYP-D4 in C-PCM water, in PySCF (2 atoms): 17 s on 4 vCPUs (AMD EPYC)."]}